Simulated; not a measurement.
{"formula": "VPd3Pt4", "space_group": "I4/mmm", "property": "orbital make-up of the electronic states", "method": {"name": "r²SCAN, with Löwdin's projections of the states", "program": "our DFT code", "known_error": "In our tests on 61 crystals, our DFT code and VASP agreed within 0.05 eV on a centre and 1 point on a share nine times in ten, but another choice of orbitals often changes a share by 10 to 60% of itself, and typically moves a centre by 0.1 eV, or by 0.3 for an early metal's d and 0.7 for a metal's p."}, "notes": ["Our DFT code projects the states on free atoms' orbitals, made orthogonal by Löwdin's method, and our own script averages over energy, so counts and shares are approximate.", "A shell's centre is the mean energy of the middle 80% of its filled states, over all its element's atoms, and its marks are the means around their 10% and 90% points. Its count includes its share of the bonds, so a formally empty shell has one too.", "Energies are from the Fermi level, and states are counted down to −12 eV, or −17 for V 3d. A shell may have gaps between its marks, so its centre is a mean and needn't be a level. Weight in a distant band can pull a mark far out, and the centre too.", "Densities of states are of both spins, and are converged to about 5%, except beside narrow peaks and in dips. Those at the Fermi level are averaged over about 0.1 eV, so beside a steep edge they take in its tail.", "The rest of the states lies in shells that aren't named, such as most elements' outer s, or in no orbital, as between the atoms. Most metals' empty p shells aren't projected on, so their neighbours' counts and shares take in part of that weight.", "These states are calculated without spin–orbit coupling, which would split Pt 5d.", "The remaining notes are on the crystal's structure and ground state.", "r²SCAN can give a metal moments that are too large, or that the real one lacks, and can choose the wrong order."], "caution": "The crystal's structure or ground state is in some doubt; see the notes after the results.", "structure": {"cell": {"a": 3.896, "c": 15.641}, "sites": [["V", "2a", 0, 0, 0], ["Pd", "2b", 0, 0, 0.5], ["Pd", "4e", 0, 0, 0.2517], ["Pt", "8g", 0, 0.5, 0.1196]], "relaxed_in": "r²SCAN", "starting_structure": "a calculated one from the Alexandria database"}, "values": {"filled_shells": {"V 3d": {"electrons_per_atom": 3.7, "centre_eV": -2.53, "lower_mark_eV": -5.6, "upper_mark_eV": -0.3}, "Pd 4d": {"electrons_per_atom": 9.2, "centre_eV": -2.95, "lower_mark_eV": -5.5, "upper_mark_eV": -0.7}, "Pt 5d": {"electrons_per_atom": 8.9, "centre_eV": -3.45, "lower_mark_eV": -5.7, "upper_mark_eV": -0.9}}, "states_at_the_fermi_level_per_eV_per_atom": 1.23, "mean_states_per_eV_per_atom_in_ranges_from_the_fermi_level": {"−1.5 to 0 eV": 1.22, "−0.3 to 0 eV": 1.34, "0 to 0.3 eV": 0.92, "0 to 1.5 eV": 0.82}, "shares_at_the_fermi_level_percent": {"Pt 5d": 42, "Pd 4d": 38, "V 3d": 15, "the rest": 5}, "states_at_the_fermi_level_per_eV_per_atom_of_its_element": {"V 3d": 1.45, "Pd 4d": 1.23, "Pt 5d": 1.04}}, "ground_state": {"method": "r²SCAN", "program": "our DFT code", "energy_above_hull_meV_per_atom": 9, "magnetic_order": "antiferromagnetic"}, "notes_on_the_results": {"notes": ["Within 1.5 eV of the Fermi level the density of states, per eV and atom and averaged over about 0.1 eV, is highest (1.45) at −1.30 eV. Within 1.5 eV of the Fermi level it is lowest (0.54) at the upper end of that range.", "The remaining notes are on the crystal's structure and ground state.", "Another structure of this formula, one built by analogy with a form of Pd₃Pt₄Cu, in space group C2/m, lies 8 meV per atom below the crystal."]}, "run_times": {"this_property": ["Our DFT code, r²SCAN single point with density of states (16 atoms, 7×7×7 k-mesh, 2,028-point k-mesh for the density of states, spin-polarised): 2.5 min on 16 vCPUs (AMD EPYC)."]}}